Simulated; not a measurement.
{"formula": "Al2SnO5", "space_group": "Cmcm", "property": "electronic permittivity and Born charges", "method": {"name": "HSE06 perturbation theory, with the ions held, on the structure from r²SCAN", "program": "dft", "known_error": "In our tests of HSE06 on 19 crystals without moments, the electronic permittivity was typically 2% from the measured one, and at worst 35% too low."}, "notes": ["Those differ slightly, which adds to the error of any difference between the runs, and can by itself fail a check.", "The indices and the reflectance, at normal incidence, hold well below the gap and above the vibrations, and the polarisability is by Clausius and Mossotti's relation. A single permittivity is a mean over directions, and the single index and the reflectance follow from the mean electronic permittivity. The principal indices are listed lowest first, and the birefringence is their spread.", "Tensors have x along a and y in the plane of a and b, and a Born tensor is that of the atom at its site's listed position, with a row for each direction of the field. An element's sites are numbered in the structure's order.", "The structure's stability wasn't tested in HSE06.", "The values leave out spin–orbit coupling.", "The remaining notes are on the crystal's structure and ground state.", "The gap in r²SCAN is typically 20 to 30% too narrow, by our tests."], "caution": "Some of these results are doubtful; see the notes after them.", "structure": {"cell": {"a": 3.637, "b": 9.571, "c": 10.057}, "sites": [["Al", "8f", 0, 0.1361, 0.0528], ["Sn", "4c", 0, 0.8133, 0.25], ["O", "4c", 0, 0.2226, 0.25], ["O", "8f", 0, 0.0435, 0.6097], ["O", "8f", 0, 0.3102, 0.5659]], "relaxed_in": "r²SCAN", "starting_structure": "a calculated one from the Alexandria database"}, "values": {"electronic_permittivity": 3.16, "refractive_index": 1.78, "principal_refractive_indices": [1.746, 1.754, 1.834], "birefringence": 0.088, "reflectance_below_the_gap": 0.078, "electronic_polarisability_Å3_per_formula_unit": 8.75, "electronic_permittivity_tensor": [[3.08, 0, 0], [0, 3.05, 0], [0, 0, 3.36]], "born_charges_e": [{"site": "Al", "mean": 3.02, "tensor": [[2.85, 0, 0], [0, 3.11, 0.07], [0, -0.07, 3.11]]}, {"site": "Sn", "mean": 3.93, "tensor": [[3.87, 0, 0], [0, 3.51, 0], [0, 0, 4.4]]}, {"site": "O1", "mean": -2.05, "tensor": [[-2.58, 0, 0], [0, -1.41, 0], [0, 0, -2.18]]}, {"site": "O2", "mean": -1.94, "tensor": [[-1.21, 0, 0], [0, -2.44, -0.3], [0, -0.33, -2.18]]}, {"site": "O3", "mean": -2.01, "tensor": [[-2.29, 0, 0], [0, -1.72, 0.18], [0, 0.03, -2.03]]}]}, "ground_state": {"method": "r²SCAN", "program": "dft", "energy_above_hull_meV_per_atom": 98, "magnetic_order": "none"}, "notes_on_the_results": {"notes": ["The field's k-mesh was a little too coarse. So HSE06's response is corrected by two thirds of the change that r²SCAN shows from that mesh to a converged one, since HSE06's electronic permittivity changed by about that share in our tests. Uncorrected, the mean electronic permittivity is 3.14."]}, "run_times": {"this_property": ["HSE06 single point (16 atoms, 16 k-points): 7 s on 16 vCPUs (AMD EPYC).", "HSE06 DFPT permittivity and Born charges with their ground state (16 atoms, 16 k-points): 4.9 min on 16 vCPUs (AMD EPYC).", "r²SCAN DFPT permittivity and Born charges with their ground state (16 atoms, 16 k-points): 68 s on 4 vCPUs (AMD EPYC).", "r²SCAN DFPT permittivity and Born charges with their ground state (16 atoms, 80 k-points, further k-points of its own for the field's response): 3 s on one H100 GPU.", "Together these used 85 vCPU-minutes and 3 s of an H100."]}}